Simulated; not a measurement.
{"series": "The Ge–Y system: Hall coefficients", "what_changes": "the structure, and the share of Y where the formulas differ", "about": "These values are gathered from the members' own records, and the series may have further members that aren't given here. A pair of members is compared in the methods that have both. The methods disagree on it if two put it in opposite orders, each by more than any stated margin, and it's otherwise too close to tell if one is within that margin. Signs are counted likewise. A percentage is null where the mean size is within the margin. Agreement between methods doesn't show that they're right.", "quantities": [{"quantity": "the mean weak-field Hall coefficient at 295 K, for equal mean free paths, in 1e-10 m³/C", "methods_and_checks": ["Plane-wave PAW DFT, on perfect crystals at zero pressure, some of which may really be disordered, or stable only at another pressure or temperature. The main method is r²SCAN. Every method takes the main one's 0 K lattice. The transport is semiclassical, and the scattering isn't calculated: all states are assumed to have equal paths. The mean is a third of the Hall tensor's trace, and is negative for electrons. Our Hall coefficients missed their lab check, which was fixed beforehand for equal paths. In 15 nonmagnetic compounds at room temperature, two of them silicides and none an aluminide, the main method's differed from the measured ones by a median 59%, with one sign wrong, and 5 of 14 elements' signs were wrong too. For equal times the compounds' differed by 57%, with no sign wrong. With the phonons' own scattering they differed by 39%, with no sign wrong, in the 14 that gave a value. Most of the measurements are of films or were read off figures, and three doubtful ones were left out. Other studies of three of our worst misses, which we looked for only afterwards, differ from those used by up to tenfold and lie nearer to ours, so these figures may overstate our errors up to twofold."], "members": [{"member": "YGe3 (Cmcm)", "note": "In HSE06 the program warned of a possible lower state, with a gap or unpaired spins, though true metals can get that warning too. None was searched for. In r²SCAN its bands' parts of the mean Hall coefficient for equal paths nearly cancel, so unequal scattering could change even its sign. In r²SCAN its ρλ differs 3.4-fold between directions, so a polycrystal's Hall coefficient can lie far from this mean.", "r²SCAN": 0.351, "PBEsol": 1.06, "LAK": 0.433, "HSE06": 0.336, "r²SCAN with spin–orbit coupling": 0.34}, {"member": "Y3Ge5 (Fdd2)", "note": "In HSE06 the program warned of a possible lower state, with a gap or unpaired spins, though true metals can get that warning too. None was searched for. For a field along at least one axis, the Hall coefficient's sign depends on the scattering. In r²SCAN its bands' parts of the mean Hall coefficient for equal paths nearly cancel, so unequal scattering could change even its sign. In r²SCAN its ρλ differs 3.1-fold between directions, so a polycrystal's Hall coefficient can lie far from this mean.", "r²SCAN": 5.23, "PBEsol": 4.97, "LAK": 6.11, "HSE06": 6.67, "r²SCAN with spin–orbit coupling": 5.36}, {"member": "Y3Ge4 (Cmcm)", "note": "In HSE06 the program warned of a possible lower state, with a gap or unpaired spins, though true metals can get that warning too. None was searched for.", "r²SCAN": 6.82, "PBEsol": 6.24, "LAK": 6.8, "HSE06": 6.84, "r²SCAN with spin–orbit coupling": 6.8}, {"member": "YGe (Cmcm)", "note": "In HSE06 the program warned of a possible lower state, with a gap or unpaired spins, though true metals can get that warning too. None was searched for. For a field along at least one axis, the Hall coefficient's sign depends on the scattering. In r²SCAN its ρλ differs 8.5-fold between directions, so a polycrystal's Hall coefficient can lie far from this mean.", "r²SCAN": 2.44, "PBEsol": 1.74, "LAK": 2.81, "HSE06": 2.64, "r²SCAN with spin–orbit coupling": 2.5}, {"member": "Y5Ge4 (Cmce)", "note": "In HSE06 the program warned of a possible lower state, with a gap or unpaired spins, though true metals can get that warning too. None was searched for. In r²SCAN its ρλ differs 14-fold between directions, so a polycrystal's Hall coefficient can lie far from this mean.", "r²SCAN": 8.09, "PBEsol": 11.7, "LAK": 6.92, "HSE06": 6.55, "r²SCAN with spin–orbit coupling": 6.74}, {"member": "Y5Ge3 (P6_3/mcm)", "note": "In HSE06 the program warned of a possible lower state, with a gap or unpaired spins, though true metals can get that warning too. None was searched for.", "r²SCAN": -16.2, "PBEsol": -16.8, "LAK": -14.4, "HSE06": -15.0, "r²SCAN with spin–orbit coupling": -16.0}], "agreement": {"margin": 0.05, "all methods": {"on_each_member's_sign": {"agree": 6, "disagree": 0}, "on_each_pair's_order": {"agree": 13, "disagree": 2}}, "PBEsol against r²SCAN": {"on_each_member's_sign": {"agree": 6, "disagree": 0}, "on_each_pair's_order": {"agree": 15, "disagree": 0}, "mean_difference": 0.363, "mean_absolute_difference_as_percent_of_the_mean_size": 16.5, "mean_absolute_difference_in_changes_between_members_as_percent_of_their_mean_size": 18.0}, "LAK against r²SCAN": {"on_each_member's_sign": {"agree": 6, "disagree": 0}, "on_each_pair's_order": {"agree": 15, "disagree": 0}, "mean_difference": 0.324, "mean_absolute_difference_as_percent_of_the_mean_size": 11.0, "mean_absolute_difference_in_changes_between_members_as_percent_of_their_mean_size": 12.4}, "HSE06 against r²SCAN": {"on_each_member's_sign": {"agree": 6, "disagree": 0}, "on_each_pair's_order": {"agree": 13, "disagree": 2}, "mean_difference": 0.217, "mean_absolute_difference_as_percent_of_the_mean_size": 11.3, "mean_absolute_difference_in_changes_between_members_as_percent_of_their_mean_size": 13.0}, "r²SCAN with spin–orbit coupling against r²SCAN": {"on_each_member's_sign": {"agree": 6, "disagree": 0}, "on_each_pair's_order": {"agree": 14, "disagree": 1}, "mean_difference": -0.165, "mean_absolute_difference_as_percent_of_the_mean_size": 4.5, "mean_absolute_difference_in_changes_between_members_as_percent_of_their_mean_size": 5.8}}}, {"quantity": "the mean weak-field Hall coefficient at 295 K, for equal relaxation times, in 1e-10 m³/C", "methods_and_checks": ["Plane-wave PAW DFT, on perfect crystals at zero pressure, some of which may really be disordered, or stable only at another pressure or temperature. The main method is r²SCAN. Every method takes the main one's 0 K lattice. The transport is semiclassical, and the scattering isn't calculated: all states are assumed to have equal times. The mean is a third of the Hall tensor's trace, and is negative for electrons. Our Hall coefficients missed their lab check, which was fixed beforehand for equal paths. In 15 nonmagnetic compounds at room temperature, two of them silicides and none an aluminide, the main method's differed from the measured ones by a median 59%, with one sign wrong, and 5 of 14 elements' signs were wrong too. For equal times the compounds' differed by 57%, with no sign wrong. With the phonons' own scattering they differed by 39%, with no sign wrong, in the 14 that gave a value. Most of the measurements are of films or were read off figures, and three doubtful ones were left out. Other studies of three of our worst misses, which we looked for only afterwards, differ from those used by up to tenfold and lie nearer to ours, so these figures may overstate our errors up to twofold."], "members": [{"member": "YGe3 (Cmcm)", "note": "In HSE06 the program warned of a possible lower state, with a gap or unpaired spins, though true metals can get that warning too. None was searched for. In r²SCAN its bands' parts of the mean Hall coefficient for equal paths nearly cancel, so unequal scattering could change even its sign. In r²SCAN its ρλ differs 3.4-fold between directions, so a polycrystal's Hall coefficient can lie far from this mean.", "r²SCAN": 0.104, "PBEsol": 0.345, "LAK": 0.109, "HSE06": 0.118, "r²SCAN with spin–orbit coupling": 0.084}, {"member": "Y3Ge5 (Fdd2)", "note": "In HSE06 the program warned of a possible lower state, with a gap or unpaired spins, though true metals can get that warning too. None was searched for. For a field along at least one axis, the Hall coefficient's sign depends on the scattering. In r²SCAN its bands' parts of the mean Hall coefficient for equal paths nearly cancel, so unequal scattering could change even its sign. In r²SCAN its ρλ differs 3.1-fold between directions, so a polycrystal's Hall coefficient can lie far from this mean.", "r²SCAN": 3.27, "PBEsol": 4.14, "LAK": 5.0, "HSE06": 4.97, "r²SCAN with spin–orbit coupling": 3.14}, {"member": "Y3Ge4 (Cmcm)", "note": "In HSE06 the program warned of a possible lower state, with a gap or unpaired spins, though true metals can get that warning too. None was searched for.", "r²SCAN": 9.75, "PBEsol": 9.07, "LAK": 9.57, "HSE06": 9.61, "r²SCAN with spin–orbit coupling": 9.76}, {"member": "YGe (Cmcm)", "note": "In HSE06 the program warned of a possible lower state, with a gap or unpaired spins, though true metals can get that warning too. None was searched for. For a field along at least one axis, the Hall coefficient's sign depends on the scattering. In r²SCAN its ρλ differs 8.5-fold between directions, so a polycrystal's Hall coefficient can lie far from this mean.", "r²SCAN": 4.91, "PBEsol": 4.4, "LAK": 5.14, "HSE06": 5.0, "r²SCAN with spin–orbit coupling": 5.01}, {"member": "Y5Ge4 (Cmce)", "note": "In HSE06 the program warned of a possible lower state, with a gap or unpaired spins, though true metals can get that warning too. None was searched for. In r²SCAN its ρλ differs 14-fold between directions, so a polycrystal's Hall coefficient can lie far from this mean.", "r²SCAN": 9.22, "PBEsol": 8.9, "LAK": 7.72, "HSE06": 8.08, "r²SCAN with spin–orbit coupling": 8.74}, {"member": "Y5Ge3 (P6_3/mcm)", "note": "In HSE06 the program warned of a possible lower state, with a gap or unpaired spins, though true metals can get that warning too. None was searched for.", "r²SCAN": -21.2, "PBEsol": -25.3, "LAK": -15.6, "HSE06": -17.6, "r²SCAN with spin–orbit coupling": -20.5}], "agreement": {"margin": 0.05, "all methods": {"on_each_member's_sign": {"agree": 6, "disagree": 0}, "on_each_pair's_order": {"agree": 14, "disagree": 0, "too_close_to_tell": 1}}, "PBEsol against r²SCAN": {"on_each_member's_sign": {"agree": 6, "disagree": 0}, "on_each_pair's_order": {"agree": 15, "disagree": 0}, "mean_difference": -0.75, "mean_absolute_difference_as_percent_of_the_mean_size": 13.9, "mean_absolute_difference_in_changes_between_members_as_percent_of_their_mean_size": 15.1}, "LAK against r²SCAN": {"on_each_member's_sign": {"agree": 6, "disagree": 0}, "on_each_pair's_order": {"agree": 15, "disagree": 0}, "mean_difference": 0.981, "mean_absolute_difference_as_percent_of_the_mean_size": 19.1, "mean_absolute_difference_in_changes_between_members_as_percent_of_their_mean_size": 22.6}, "HSE06 against r²SCAN": {"on_each_member's_sign": {"agree": 6, "disagree": 0}, "on_each_pair's_order": {"agree": 14, "disagree": 0, "too_close_to_tell": 1}, "mean_difference": 0.687, "mean_absolute_difference_as_percent_of_the_mean_size": 13.8, "mean_absolute_difference_in_changes_between_members_as_percent_of_their_mean_size": 15.9}, "r²SCAN with spin–orbit coupling against r²SCAN": {"on_each_member's_sign": {"agree": 6, "disagree": 0}, "on_each_pair's_order": {"agree": 15, "disagree": 0}, "mean_difference": 0.03, "mean_absolute_difference_as_percent_of_the_mean_size": 3.0, "mean_absolute_difference_in_changes_between_members_as_percent_of_their_mean_size": 3.6}}}, {"quantity": "the transverse magnetoresistance at 295 K, in 10 T and for a path of 10 nm, in %", "methods_and_checks": ["Plane-wave PAW DFT, on perfect crystals at zero pressure, some of which may really be disordered, or stable only at another pressure or temperature. The main method is r²SCAN. Every method takes the main one's 0 K lattice. The transport is semiclassical, and the scattering isn't calculated: all states are assumed to have equal paths. It's a mean over three axes at right angles, and has no lab check."], "members": [{"member": "YGe3 (Cmcm)", "note": "In HSE06 the program warned of a possible lower state, with a gap or unpaired spins, though true metals can get that warning too. None was searched for.", "r²SCAN": 3.2, "PBEsol": 3.3, "LAK": 3.0, "HSE06": 3.2, "r²SCAN with spin–orbit coupling": 3.1}, {"member": "Y3Ge5 (Fdd2)", "note": "In HSE06 the program warned of a possible lower state, with a gap or unpaired spins, though true metals can get that warning too. None was searched for.", "r²SCAN": 3.6, "PBEsol": 3.6, "LAK": 3.6, "HSE06": 3.1, "r²SCAN with spin–orbit coupling": 3.5}, {"member": "Y3Ge4 (Cmcm)", "note": "In HSE06 the program warned of a possible lower state, with a gap or unpaired spins, though true metals can get that warning too. None was searched for.", "r²SCAN": 1.5, "PBEsol": 1.9, "LAK": 1.7, "HSE06": 1.6, "r²SCAN with spin–orbit coupling": 2.6}, {"member": "YGe (Cmcm)", "note": "In HSE06 the program warned of a possible lower state, with a gap or unpaired spins, though true metals can get that warning too. None was searched for.", "r²SCAN": 0.75, "PBEsol": 1.0, "LAK": 0.64, "HSE06": 0.68, "r²SCAN with spin–orbit coupling": 0.84}, {"member": "Y5Ge4 (Cmce)", "note": "In HSE06 the program warned of a possible lower state, with a gap or unpaired spins, though true metals can get that warning too. None was searched for.", "r²SCAN": 1.5, "PBEsol": 2.6, "LAK": 1.3, "HSE06": 1.2, "r²SCAN with spin–orbit coupling": 1.4}, {"member": "Y5Ge3 (P6_3/mcm)", "note": "In HSE06 the program warned of a possible lower state, with a gap or unpaired spins, though true metals can get that warning too. None was searched for.", "r²SCAN": 2.0, "PBEsol": 1.9, "LAK": 2.0, "HSE06": 1.9, "r²SCAN with spin–orbit coupling": 2.0}], "agreement": {"margin": 0.01, "all methods": {"on_each_member's_sign": {"agree": 6, "disagree": 0}, "on_each_pair's_order": {"agree": 11, "disagree": 4}}, "PBEsol against r²SCAN": {"on_each_member's_sign": {"agree": 6, "disagree": 0}, "on_each_pair's_order": {"agree": 12, "disagree": 1, "too_close_to_tell": 2}, "mean_difference": 0.292, "mean_absolute_difference_as_percent_of_the_mean_size": 15.5, "mean_absolute_difference_in_changes_between_members_as_percent_of_their_mean_size": 37.0}, "LAK against r²SCAN": {"on_each_member's_sign": {"agree": 6, "disagree": 0}, "on_each_pair's_order": {"agree": 14, "disagree": 0, "too_close_to_tell": 1}, "mean_difference": -0.0517, "mean_absolute_difference_as_percent_of_the_mean_size": 5.7, "mean_absolute_difference_in_changes_between_members_as_percent_of_their_mean_size": 13.7}, "HSE06 against r²SCAN": {"on_each_member's_sign": {"agree": 6, "disagree": 0}, "on_each_pair's_order": {"agree": 13, "disagree": 1, "too_close_to_tell": 1}, "mean_difference": -0.145, "mean_absolute_difference_as_percent_of_the_mean_size": 8.5, "mean_absolute_difference_in_changes_between_members_as_percent_of_their_mean_size": 19.8}, "r²SCAN with spin–orbit coupling against r²SCAN": {"on_each_member's_sign": {"agree": 6, "disagree": 0}, "on_each_pair's_order": {"agree": 13, "disagree": 1, "too_close_to_tell": 1}, "mean_difference": 0.148, "mean_absolute_difference_as_percent_of_the_mean_size": 11.9, "mean_absolute_difference_in_changes_between_members_as_percent_of_their_mean_size": 33.6}}}]}